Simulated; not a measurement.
{"material": "HfSi₂ on 3C-SiC(001)", "family": "contacts to silicon carbide", "design": {"semiconductor": "3C-SiC", "face": "(001)", "contact": "HfSi2"}, "name": "HfSi₂ on 3C-SiC(001)", "semiconductor": "3C-SiC", "semiconductor_face": "(001)", "contact": "HfSi2", "contact_structure": "C49", "contact_space_group": "Cmcm", "spin": "none, so any magnetic order is left out", "terminating_element": null, "segregated_element": null, "method": "Periodic cells of alternating semiconductor and contact, each with two interfaces and its own orientation of the contact, which takes the strain. The learned potential PET-MAD chose each cell's endings and arrangement. Our DFT code then relaxed all but the semiconductor's middle in r²SCAN (PAW, 480 eV). A barrier joins r²SCAN's Fermi level to the bulk's HSE06 band edges through the electrostatic potential in that middle, with spin–orbit coupling in the valence edge. It and the interface energy are means of the cell's two interfaces. The interface energy is against the bulk semiconductor and the strained contact, whose strain energy is the learned potential's, at the chemical potentials given, and against the pure element for any added atoms. A relaxation has settled once its forces are under 0.12 eV/Å and the next step promises under 0.03 eV, or once they are under 0.35 eV/Å and two steps have gained under 0.03 eV.", "check_against_measurements": {"summary": "This method failed its comparison with measurements on such contacts. Against 8 published barriers of cleanly laid or reacted contacts on bare 6H-SiC, it was 0.39 eV off (root mean square), and 0.18 eV too high on average. Seven more, on oxygen-covered 3C-SiC, were 0.71 eV too low. Over all 15, the difference between two contacts was 0.51 eV off, which is worse than the 0.41 eV of predicting none, and had the right sign in only 12 of 23 pairs that differ by 0.2 eV or more. Most compounds, and interface energies, are unchecked. The calculated gaps are 0.11 to 0.14 eV under the measured ones in Hara's thesis (Kyoto University). So these values are this method's, and aren't known to be a real contact's.", "properties": {}}, "notes": ["every interface is clean and at 0 K; the search lets the outer 3 to 4 Å of each crystal mix, which for a reactive metal can take up most or all of the contact, as that may be only 11 Å thick", "the search is short and can miss the lowest arrangement, and the barriers have no image lowering or band bending", "the k-mesh is shifted to leave out the zone's centre, so states at a band's very edge aren't sampled; a negative barrier means that the Fermi level lies in the band, and its size is rough", "VASP supplied the band edges' small steps from the k-mesh to the true extrema, and the spin–orbit shift"], "electron_barrier_eV": 0.32, "hole_barrier_eV": 1.9, "hse06_band_gap_eV": 2.22, "interface_energy_J_per_m2": 2.12, "values_are": "means over the cells", "cells_without_a_result": 0, "barrier_standard_error_eV": 0.19, "barrier_standard_error_is": "from the 0.27 eV by which such a contact's cells usually scatter", "chemical_potentials_against_the_elements_eV": {"Si": -0.36, "C": -0.36, "Hf": -0.98}, "cells": [{"contact_face": "(010)", "contact_strains_percent": [6.9, 6.5], "area_angstrom2": 75.8, "formula": "C72Hf34Si130", "electron_barrier_eV": 0.22, "hole_barrier_eV": 2.0, "interface_energy_J_per_m2": 2.11, "k_mesh": [4, 4, 1], "largest_force_eV_per_angstrom": 0.084, "relaxation_settled": true, "thickest_mixed_layer_angstrom": 0.0, "contact_atoms": 84, "contact_atoms_over_3.6_angstrom_from_the_semiconductors": 64, "structure_from_the_learned_potential": {"lattice_angstrom": [[6.157, 6.157, 0.0], [-6.157, 6.157, 0.0], [-1.234, -3.708, 41.336]], "species": ["Hf", "Hf", "Hf", "Hf", "Hf", "Si", "Si", "Si", "Si", "Si", "Si", "Si", "Si", "Si", "Si", "Hf", "Hf", "Hf", "Hf", "Hf", "Hf", "Hf", "Si", "Si", "Si", "Si", "Si", "Si", "Si", "Si", "C", "C", "C", "C", "C", "C", "C", "C", "Si", "Si", "Si", "Si", "Si", "Si", "Si", "Si", "C", "C", "C", "C", "C", "C", "C", "C", "Si", "Si", "Si", "Si", "Si", "Si", "Si", "Si", "C", "C", "C", "C", "C", "C", "C", "C", "Si", "Si", "Si", "Si", "Si", "Si", "Si", "Si", "C", "C", "C", "C", "C", "C", "C", "C", "Si", "Si", "Si", "Si", "Si", "Si", "Si", "Si", "C", "C", "C", "C", "C", "C", "C", "C", "Si", "Si", "Si", "Si", "Si", "Si", "Si", "Si", "C", "C", "C", "C", "C", "C", "C", "C", "Si", "Si", "Si", "Si", "Si", "Si", "Si", "Si", "C", "C", "C", "C", "C", "C", "C", "C", "Si", "Si", "Si", "Si", "Si", "Si", "Si", "Si", "C", "C", "C", "C", "C", "C", "C", "C", "Si", "Si", "Si", "Si", "Si", "Si", "Si", "Si", "C", "C", "C", "C", "C", "C", "C", "C", "Si", "Si", "Si", "Si", "Si", "Si", "Si", "Si", "Hf", "Hf", "Hf", "Hf", "Hf", "Hf", "Hf", "Si", "Si", "Si", "Si", "Si", "Si", "Si", "Si", "Si", "Si", "Hf", "Hf", "Hf", "Hf", "Hf", "Si", "Si", "Si", "Si", "Si", "Si", "Si", "Si", "Si", "Si", "Hf", "Hf", "Hf", "Hf", "Hf", "Si", "Si", "Si", "Si", "Si", "Si", "Si", "Si", "Si", "Si", "Hf", "Hf", "Hf", "Hf", "Hf", "Si", "Si", "Si", "Si", "Si", "Si", "Si", "Si", "Si", "Si"], "cartesian_positions_angstrom": [[-1.8, 8.272, -15.744], [1.816, 7.153, -15.743], [0.586, 3.359, -15.736], [5.583, 5.905, -15.738], [-3.072, 4.63, -15.675], [3.086, 4.628, -15.186], [-0.653, 5.83, -14.968], [-4.288, 7.041, -14.955], [-1.861, 2.215, -14.956], [0.667, 9.586, -14.963], [2.538, 2.779, -13.683], [3.634, 6.477, -13.684], [0.009, 7.709, -13.513], [-1.276, 3.971, -13.298], [-4.866, 5.284, -13.287], [1.231, 5.103, -13.113], [-1.219, 10.31, -13.108], [0.001, 1.548, -12.869], [-2.406, 6.521, -12.772], [2.421, 8.903, -12.757], [3.158, 6.187, -11.132], [2.998, 3.061, -11.128], [1.341, 10.649, -10.424], [-1.345, 4.747, -10.423], [-1.191, 7.579, -10.375], [1.186, 7.819, -10.375], [1.072, 4.687, -10.341], [-1.197, 1.696, -10.349], [1.194, 1.394, -10.349], [-1.075, 10.715, -10.338], [1.518, 3.064, -9.314], [4.636, 6.183, -9.314], [1.566, 6.204, -9.284], [-4.63, 6.066, -9.286], [-1.569, 9.199, -9.284], [-1.528, 3.18, -9.285], [-1.496, 6.162, -9.186], [1.495, 9.238, -9.185], [-3.076, 6.144, -8.204], [-3.082, 3.098, -8.203], [0.001, 12.3, -8.174], [-0.001, 3.103, -8.174], [3.093, 6.172, -8.167], [3.062, 3.075, -8.166], [0.029, 6.171, -8.13], [-0.03, 9.231, -8.13], [-3.096, 7.691, -7.104], [3.078, 4.623, -7.103], [3.095, 7.709, -7.102], [0.001, 1.544, -7.104], [-3.079, 4.621, -7.092], [-0.027, 10.78, -7.07], [0.026, 4.622, -7.069], [-0.002, 7.7, -7.049], [-1.534, 1.544, -5.994], [-1.54, 4.619, -5.994], [-4.618, 4.62, -5.994], [1.535, 1.539, -5.994], [-1.552, 7.692, -5.985], [1.55, 7.705, -5.985], [1.546, 4.62, -5.979], [4.61, 4.621, -5.979], [-1.538, 3.08, -4.907], [-1.543, 6.155, -4.903], [-4.62, 6.159, -4.907], [1.542, 3.078, -4.904], [1.545, 6.161, -4.903], [1.542, 9.241, -4.903], [-1.546, 9.236, -4.903], [4.614, 6.162, -4.904], [0.0, 0.0, -3.81], [0.0, 3.079, -3.81], [-3.079, 3.079, -3.81], [-3.079, 6.157, -3.81], [3.079, 3.079, -3.81], [3.079, 6.157, -3.81], [0.0, 6.157, -3.81], [0.0, 9.236, -3.81], [0.0, 1.539, -2.721], [0.0, 4.618, -2.721], [-3.079, 4.618, -2.721], [-3.079, 7.696, -2.721], [3.079, 4.618, -2.721], [3.079, 7.696, -2.721], [0.0, 7.696, -2.721], [0.0, 10.775, -2.721], [1.539, 10.775, -1.633], [1.539, 1.539, -1.633], [4.618, 7.696, -1.633], [-1.539, 4.618, -1.633], [-1.539, 7.696, -1.633], [4.618, 4.618, -1.633], [1.539, 4.618, -1.633], [1.539, 7.696, -1.633], [-4.618, 6.157, -0.544], [1.539, 3.079, -0.544], [-1.539, 3.079, -0.544], [-1.539, 6.157, -0.544], [-1.539, 9.236, -0.544], [4.618, 6.157, -0.544], [1.539, 6.157, -0.544], [1.539, 9.236, -0.544], [-3.079, 3.079, 0.544], [-3.079, 6.157, 0.544], [0.0, 0.0, 0.544], [0.0, 3.079, 0.544], [0.0, 6.157, 0.544], [0.0, 9.236, 0.544], [3.079, 3.079, 0.544], [3.079, 6.157, 0.544], [-3.079, 4.618, 1.633], [-3.079, 7.696, 1.633], [0.0, 1.539, 1.633], [0.0, 4.618, 1.633], [0.0, 7.696, 1.633], [0.0, 10.775, 1.633], [3.079, 4.618, 1.633], [3.079, 7.696, 1.633], [4.618, 7.696, 2.721], [-1.539, 4.618, 2.721], [-4.618, 4.618, 2.721], [1.539, 1.539, 2.721], [1.539, 4.618, 2.721], [1.539, 7.696, 2.721], [-1.539, 7.696, 2.721], [4.618, 4.618, 2.721], [-1.539, 3.079, 3.81], [-1.539, 6.157, 3.81], [-4.618, 6.157, 3.81], [1.539, 3.079, 3.81], [1.539, 6.157, 3.81], [1.539, 9.236, 3.81], [-1.539, 9.236, 3.81], [4.618, 6.157, 3.81], [0.001, 0.004, 4.886], [-0.0, 3.07, 4.886], [-3.08, 3.082, 4.899], [-3.076, 6.151, 4.899], [3.084, 3.065, 4.892], [3.074, 6.165, 4.892], [0.0, 6.156, 4.9], [0.0, 9.233, 4.9], [3.078, 4.614, 5.956], [0.002, 10.797, 5.976], [-0.001, 4.59, 5.977], [-0.0, 7.694, 6.0], [3.069, 7.712, 6.007], [-3.068, 7.677, 6.009], [-3.078, 4.616, 6.009], [0.0, 1.537, 6.008], [4.609, 4.642, 7.035], [1.549, 4.586, 7.035], [-1.549, 1.553, 7.069], [-4.607, 7.676, 7.071], [-1.521, 4.615, 7.081], [1.522, 10.77, 7.08], [1.524, 7.691, 7.11], [-1.523, 7.695, 7.113], [1.544, 6.111, 8.092], [-1.543, 9.274, 8.096], [4.575, 6.184, 8.181], [1.443, 9.245, 8.193], [-1.443, 6.139, 8.196], [1.584, 3.045, 8.184], [-4.594, 6.132, 8.22], [-1.564, 3.094, 8.223], [-0.068, 11.85, 9.23], [0.07, 3.538, 9.231], [-2.924, 5.81, 9.264], [-3.238, 3.416, 9.266], [2.966, 5.807, 9.277], [3.193, 3.429, 9.283], [-0.126, 9.443, 9.331], [0.13, 5.949, 9.334], [-1.554, 1.626, 10.041], [-4.602, 7.605, 10.041], [1.935, 7.048, 11.664], [-1.955, 8.357, 11.672], [-3.081, 4.616, 11.794], [0.509, 3.448, 11.991], [5.636, 5.802, 12.001], [0.656, 9.492, 12.186], [-0.673, 5.905, 12.214], [3.072, 4.624, 12.353], [-1.845, 2.128, 12.593], [-4.32, 7.112, 12.595], [-0.004, 7.705, 13.742], [-4.873, 5.17, 13.939], [-1.293, 4.069, 13.943], [2.468, 2.851, 13.964], [3.674, 6.394, 13.966], [1.185, 5.31, 14.612], [-1.199, 10.095, 14.612], [2.435, 8.88, 14.618], [-2.443, 6.523, 14.619], [-0.005, 1.549, 14.69], [-3.078, 4.624, 16.635], [-1.84, 8.322, 16.661], [0.625, 3.423, 16.648], [5.536, 5.824, 16.647], [1.84, 7.082, 16.661], [-0.627, 5.87, 16.683], [0.619, 9.541, 16.681], [3.074, 4.625, 16.65], [-4.293, 7.085, 16.681], [-1.874, 2.166, 16.683], [-1.24, 4.016, 18.707], [-0.002, 7.703, 18.729], [2.465, 2.792, 18.705], [-4.917, 5.232, 18.706], [3.691, 6.45, 18.703], [-2.471, 6.475, 19.382], [-1.228, 10.158, 19.379], [1.224, 5.236, 19.374], [0.0, 1.538, 19.371], [2.467, 8.924, 19.373], [-3.074, 4.618, 20.866], [-1.852, 8.32, 20.875], [0.61, 3.388, 20.864], [5.545, 5.846, 20.866], [1.85, 7.08, 20.861], [-4.313, 7.085, 21.547], [3.07, 4.627, 21.529], [-0.61, 5.862, 21.525], [-1.855, 2.143, 21.523], [0.625, 9.541, 21.528], [-4.918, 5.234, 23.574], [2.468, 2.774, 23.574], [-1.224, 4.003, 23.541], [3.681, 6.475, 23.567], [0.027, 7.691, 23.566], [-2.455, 6.474, 23.593], [-1.231, 10.164, 23.578], [1.238, 5.26, 23.587], [-0.009, 1.54, 23.592], [2.458, 8.91, 23.588]]}, "structure_relaxed_in_r2scan": {"lattice_angstrom": [[6.157, 6.157, 0.0], [-6.157, 6.157, 0.0], [-1.233, -3.698, 41.387]], "species": ["Hf", "Hf", "Hf", "Hf", "Hf", "Si", "Si", "Si", "Si", "Si", "Si", "Si", "Si", "Si", "Si", "Hf", "Hf", "Hf", "Hf", "Hf", "Hf", "Hf", "Si", "Si", "Si", "Si", "Si", "Si", "Si", "Si", "C", "C", "C", "C", "C", "C", "C", "C", "Si", "Si", "Si", "Si", "Si", "Si", "Si", "Si", "C", "C", "C", "C", "C", "C", "C", "C", "Si", "Si", "Si", "Si", "Si", "Si", "Si", "Si", "C", "C", "C", "C", "C", "C", "C", "C", "Si", "Si", "Si", "Si", "Si", "Si", "Si", "Si", "C", "C", "C", "C", "C", "C", "C", "C", "Si", "Si", "Si", "Si", "Si", "Si", "Si", "Si", "C", "C", "C", "C", "C", "C", "C", "C", "Si", "Si", "Si", "Si", "Si", "Si", "Si", "Si", "C", "C", "C", "C", "C", "C", "C", "C", "Si", "Si", "Si", "Si", "Si", "Si", "Si", "Si", "C", "C", "C", "C", "C", "C", "C", "C", "Si", "Si", "Si", "Si", "Si", "Si", "Si", "Si", "C", "C", "C", "C", "C", "C", "C", "C", "Si", "Si", "Si", "Si", "Si", "Si", "Si", "Si", "C", "C", "C", "C", "C", "C", "C", "C", "Si", "Si", "Si", "Si", "Si", "Si", "Si", "Si", "Hf", "Hf", "Hf", "Hf", "Hf", "Hf", "Hf", "Si", "Si", "Si", "Si", "Si", "Si", "Si", "Si", "Si", "Si", "Hf", "Hf", "Hf", "Hf", "Hf", "Si", "Si", "Si", "Si", "Si", "Si", "Si", "Si", "Si", "Si", "Hf", "Hf", "Hf", "Hf", "Hf", "Si", "Si", "Si", "Si", "Si", "Si", "Si", "Si", "Si", "Si", "Hf", "Hf", "Hf", "Hf", "Hf", "Si", "Si", "Si", "Si", "Si", "Si", "Si", "Si", "Si", "Si"], "cartesian_positions_angstrom": [[-1.821, 8.279, -15.743], [1.83, 7.128, -15.745], [0.573, 3.363, -15.737], [5.593, 5.884, -15.736], [-3.075, 4.624, -15.695], [3.084, 4.625, -15.186], [-0.654, 5.82, -14.974], [-4.274, 7.04, -14.958], [-1.874, 2.206, -14.961], [0.661, 9.587, -14.975], [2.54, 2.776, -13.655], [3.624, 6.473, -13.654], [0.003, 7.704, -13.497], [-1.254, 3.976, -13.372], [-4.897, 5.27, -13.368], [1.27, 5.079, -13.136], [-1.261, 10.328, -13.132], [0.001, 1.543, -12.866], [-2.396, 6.526, -12.72], [2.396, 8.882, -12.714], [3.138, 6.171, -11.082], [3.02, 3.072, -11.082], [1.341, 10.622, -10.399], [-1.342, 4.772, -10.398], [-1.174, 7.565, -10.356], [1.176, 7.832, -10.354], [1.048, 4.68, -10.373], [-1.192, 1.682, -10.364], [1.197, 1.399, -10.366], [-1.048, 10.719, -10.369], [1.509, 3.06, -9.314], [4.649, 6.18, -9.312], [1.552, 6.194, -9.278], [-4.619, 6.071, -9.292], [-1.551, 9.201, -9.278], [-1.537, 3.167, -9.291], [-1.498, 6.168, -9.146], [1.499, 9.229, -9.144], [-3.077, 6.149, -8.198], [-3.079, 3.089, -8.197], [0.009, 12.295, -8.18], [-0.008, 3.1, -8.18], [3.095, 6.162, -8.174], [3.063, 3.075, -8.174], [0.023, 6.165, -8.113], [-0.023, 9.23, -8.112], [-3.098, 7.695, -7.095], [3.079, 4.619, -7.1], [3.098, 7.699, -7.095], [0.0, 1.54, -7.1], [-3.078, 4.619, -7.084], [-0.028, 10.782, -7.057], [0.028, 4.613, -7.058], [-0.0, 7.697, -7.033], [-1.532, 1.539, -5.997], [-1.541, 4.619, -5.995], [-4.616, 4.618, -5.995], [1.533, 1.541, -5.997], [-1.553, 7.691, -5.985], [1.553, 7.704, -5.985], [1.548, 4.615, -5.98], [4.61, 4.622, -5.981], [-1.537, 3.077, -4.902], [-1.544, 6.154, -4.896], [-4.62, 6.159, -4.903], [1.543, 3.076, -4.897], [1.548, 6.158, -4.898], [1.544, 9.239, -4.896], [-1.548, 9.236, -4.898], [4.614, 6.16, -4.897], [0.0, 0.0, -3.81], [0.0, 3.079, -3.81], [-3.079, 3.079, -3.81], [-3.079, 6.157, -3.81], [3.079, 3.079, -3.81], [3.079, 6.157, -3.81], [0.0, 6.157, -3.81], [0.0, 9.236, -3.81], [0.0, 1.539, -2.721], [0.0, 4.618, -2.721], [-3.079, 4.618, -2.721], [-3.079, 7.696, -2.721], [3.079, 4.618, -2.721], [3.079, 7.696, -2.721], [0.0, 7.696, -2.721], [0.0, 10.775, -2.721], [1.539, 10.775, -1.633], [1.539, 1.539, -1.633], [4.618, 7.696, -1.633], [-1.539, 4.618, -1.633], [-1.539, 7.696, -1.633], [4.618, 4.618, -1.633], [1.539, 4.618, -1.633], [1.539, 7.696, -1.633], [-4.618, 6.157, -0.544], [1.539, 3.079, -0.544], [-1.539, 3.079, -0.544], [-1.539, 6.157, -0.544], [-1.539, 9.236, -0.544], [4.618, 6.157, -0.544], [1.539, 6.157, -0.544], [1.539, 9.236, -0.544], [-3.079, 3.079, 0.544], [-3.079, 6.157, 0.544], [0.0, 0.0, 0.544], [0.0, 3.079, 0.544], [0.0, 6.157, 0.544], [0.0, 9.236, 0.544], [3.079, 3.079, 0.544], [3.079, 6.157, 0.544], [-3.079, 4.618, 1.633], [-3.079, 7.696, 1.633], [0.0, 1.539, 1.633], [0.0, 4.618, 1.633], [0.0, 7.696, 1.633], [0.0, 10.775, 1.633], [3.079, 4.618, 1.633], [3.079, 7.696, 1.633], [4.618, 7.696, 2.721], [-1.539, 4.618, 2.721], [-4.618, 4.618, 2.721], [1.539, 1.539, 2.721], [1.539, 4.618, 2.721], [1.539, 7.696, 2.721], [-1.539, 7.696, 2.721], [4.618, 4.618, 2.721], [-1.539, 3.079, 3.81], [-1.539, 6.157, 3.81], [-4.618, 6.157, 3.81], [1.539, 3.079, 3.81], [1.539, 6.157, 3.81], [1.539, 9.236, 3.81], [-1.539, 9.236, 3.81], [4.618, 6.157, 3.81], [0.002, 0.004, 4.892], [-0.002, 3.074, 4.892], [-3.079, 3.085, 4.905], [-3.078, 6.15, 4.905], [3.083, 3.067, 4.897], [3.074, 6.168, 4.897], [0.001, 6.159, 4.904], [-0.001, 9.233, 4.904], [3.079, 4.617, 5.948], [0.006, 10.798, 5.968], [-0.006, 4.594, 5.968], [0.0, 7.696, 5.992], [3.074, 7.715, 6.004], [-3.074, 7.676, 6.005], [-3.078, 4.618, 6.005], [-0.0, 1.539, 6.006], [4.611, 4.637, 7.023], [1.546, 4.599, 7.023], [-1.544, 1.553, 7.078], [-4.614, 7.682, 7.078], [-1.521, 4.626, 7.085], [1.521, 10.766, 7.085], [1.528, 7.697, 7.108], [-1.528, 7.694, 7.109], [1.545, 6.121, 8.065], [-1.545, 9.27, 8.064], [4.58, 6.167, 8.177], [1.452, 9.241, 8.199], [-1.452, 6.149, 8.201], [1.576, 3.067, 8.178], [-4.597, 6.126, 8.215], [-1.561, 3.108, 8.214], [-0.066, 11.83, 9.263], [0.064, 3.56, 9.261], [-2.937, 5.813, 9.272], [-3.222, 3.423, 9.273], [2.953, 5.79, 9.26], [3.204, 3.444, 9.26], [-0.145, 9.429, 9.315], [0.146, 5.964, 9.319], [-1.548, 1.602, 9.985], [-4.612, 7.634, 9.987], [1.958, 7.044, 11.621], [-1.966, 8.349, 11.623], [-3.082, 4.623, 11.792], [0.491, 3.397, 11.995], [5.66, 5.852, 11.998], [0.646, 9.522, 12.25], [-0.655, 5.88, 12.258], [3.076, 4.62, 12.316], [-1.855, 2.13, 12.55], [-4.311, 7.116, 12.553], [-0.004, 7.704, 13.752], [-4.877, 5.167, 13.926], [-1.287, 4.08, 13.928], [2.47, 2.848, 13.946], [3.677, 6.399, 13.942], [1.221, 5.278, 14.621], [-1.226, 10.128, 14.62], [2.425, 8.887, 14.597], [-2.432, 6.52, 14.598], [-0.007, 1.546, 14.681], [-3.08, 4.623, 16.648], [-1.83, 8.322, 16.653], [0.619, 3.41, 16.666], [5.541, 5.835, 16.664], [1.829, 7.082, 16.65], [-0.612, 5.859, 16.671], [0.598, 9.542, 16.672], [3.076, 4.623, 16.669], [-4.283, 7.079, 16.666], [-1.886, 2.17, 16.666], [-1.236, 4.007, 18.708], [-0.0, 7.694, 18.723], [2.468, 2.762, 18.713], [-4.924, 5.236, 18.71], [3.689, 6.485, 18.711], [-2.462, 6.467, 19.384], [-1.235, 10.164, 19.375], [1.235, 5.236, 19.361], [0.0, 1.542, 19.369], [2.458, 8.936, 19.374], [-3.084, 4.623, 20.906], [-1.849, 8.316, 20.913], [0.616, 3.39, 20.893], [5.545, 5.856, 20.902], [1.846, 7.082, 20.901], [-4.307, 7.085, 21.585], [3.084, 4.631, 21.549], [-0.607, 5.846, 21.554], [-1.864, 2.17, 21.554], [0.61, 9.538, 21.553], [-4.94, 5.227, 23.612], [2.488, 2.784, 23.611], [-1.228, 4.005, 23.599], [3.676, 6.486, 23.601], [0.027, 7.681, 23.602], [-2.428, 6.469, 23.617], [-1.233, 10.164, 23.619], [1.24, 5.243, 23.617], [-0.039, 1.541, 23.612], [2.455, 8.928, 23.619]]}}, {"contact_face": "(010)", "contact_strains_percent": [-5.5, -5.8], "area_angstrom2": 47.4, "formula": "C45Hf16Si82", "electron_barrier_eV": 0.41, "hole_barrier_eV": 1.81, "interface_energy_J_per_m2": 2.14, "k_mesh": [4, 4, 1], "largest_force_eV_per_angstrom": 0.075, "relaxation_settled": true, "thickest_mixed_layer_angstrom": 0.0, "contact_atoms": 48, "contact_atoms_over_3.6_angstrom_from_the_semiconductors": 32, "structure_from_the_learned_potential": {"lattice_angstrom": [[3.079, 6.157, 0.0], [-6.157, 3.079, 0.0], [1.525, -3.863, 37.718]], "species": ["Si", "Si", "Si", "Si", "Si", "Si", "Si", "Si", "Hf", "Hf", "Hf", "Hf", "Si", "Si", "Si", "Si", "Si", "Si", "Si", "Si", "Si", "C", "C", "C", "C", "C", "Si", "Si", "Si", "Si", "Si", "C", "C", "C", "C", "C", "Si", "Si", "Si", "Si", "Si", "C", "C", "C", "C", "C", "Si", "Si", "Si", "Si", "Si", "C", "C", "C", "C", "C", "Si", "Si", "Si", "Si", "Si", "C", "C", "C", "C", "C", "Si", "Si", "Si", "Si", "Si", "C", "C", "C", "C", "C", "Si", "Si", "Si", "Si", "Si", "C", "C", "C", "C", "C", "Si", "Si", "Si", "Si", "Si", "C", "C", "C", "C", "C", "Si", "Si", "Si", "Si", "Si", "C", "C", "C", "C", "C", "Si", "Si", "Si", "Si", "Si", "Si", "Si", "Si", "Si", "Hf", "Hf", "Hf", "Hf", "Si", "Si", "Si", "Si", "Si", "Si", "Si", "Si", "Hf", "Hf", "Hf", "Hf", "Si", "Si", "Si", "Si", "Si", "Si", "Si", "Si", "Hf", "Hf", "Hf", "Hf"], "cartesian_positions_angstrom": [[1.544, 4.631, -15.585], [-3.83, 5.398, -15.558], [0.76, 6.942, -15.555], [0.005, 1.552, -15.558], [-0.775, 3.864, -15.525], [-2.294, 8.475, -15.523], [-3.075, 3.091, -15.515], [-1.534, 6.17, -15.492], [0.859, 3.125, -13.463], [2.229, 6.137, -13.461], [-2.358, 4.646, -13.296], [-0.714, 7.691, -13.288], [-1.408, 2.311, -12.443], [-4.744, 3.876, -12.443], [-2.969, 7.138, -12.019], [-0.112, 5.196, -12.015], [1.538, 4.622, -10.425], [-1.916, 1.578, -10.321], [-4.245, 4.587, -10.316], [-1.295, 7.664, -10.303], [-1.787, 4.66, -10.303], [1.548, 6.161, -9.314], [1.53, 3.084, -9.311], [-4.597, 3.068, -9.243], [-1.562, 3.096, -9.244], [-1.54, 6.162, -9.199], [-0.006, 3.066, -8.208], [0.005, 0.021, -8.207], [-3.091, 6.188, -8.161], [0.012, 6.135, -8.162], [-3.079, 3.083, -8.128], [-0.002, 1.543, -7.099], [0.01, 4.598, -7.089], [-3.091, 7.724, -7.088], [0.01, 7.683, -7.072], [-3.091, 4.639, -7.072], [-1.538, 4.62, -5.993], [-1.542, 7.698, -5.993], [-1.533, 1.538, -5.988], [-4.626, 4.624, -5.988], [1.539, 4.62, -5.987], [-4.619, 3.081, -4.904], [1.538, 3.081, -4.899], [1.54, 6.158, -4.899], [-1.538, 3.08, -4.904], [-1.54, 6.159, -4.904], [0.0, 6.157, -3.81], [-3.079, 3.079, -3.81], [-3.079, 6.157, -3.81], [0.0, 0.0, -3.81], [0.0, 3.079, -3.81], [-3.079, 1.539, -2.721], [-3.079, 4.618, -2.721], [-3.079, 7.696, -2.721], [0.0, 1.539, -2.721], [0.0, 4.618, -2.721], [1.539, 4.618, -1.633], [-1.539, 1.539, -1.633], [-1.539, 4.618, -1.633], [-1.539, 7.696, -1.633], [-4.618, 4.618, -1.633], [1.539, 6.157, -0.544], [-1.539, 3.079, -0.544], [-1.539, 6.157, -0.544], [-4.618, 3.079, -0.544], [1.539, 3.079, -0.544], [-3.079, 6.157, 0.544], [0.0, 0.0, 0.544], [0.0, 3.079, 0.544], [0.0, 6.157, 0.544], [-3.079, 3.079, 0.544], [-3.079, 7.696, 1.633], [0.0, 1.539, 1.633], [0.0, 4.618, 1.633], [-3.079, 1.539, 1.633], [-3.079, 4.618, 1.633], [-1.539, 4.618, 2.721], [-1.539, 7.696, 2.721], [-4.618, 4.618, 2.721], [1.539, 4.618, 2.721], [-1.539, 1.539, 2.721], [-1.539, 6.157, 3.81], [-4.618, 3.079, 3.81], [1.539, 3.079, 3.81], [1.539, 6.157, 3.81], [-1.539, 3.079, 3.81], [0.0, 3.079, 4.9], [0.0, 6.155, 4.896], [-3.078, 3.074, 4.9], [-3.076, 6.163, 4.897], [-0.002, -0.01, 4.897], [-0.017, 1.526, 5.979], [-3.062, 4.627, 5.979], [0.024, 4.627, 5.996], [-0.025, 7.683, 5.996], [-3.079, 7.694, 6.007], [-4.618, 4.614, 7.036], [-1.566, 1.524, 7.067], [-1.512, 4.627, 7.068], [-1.556, 7.698, 7.115], [1.557, 4.608, 7.116], [-1.54, 3.075, 8.104], [-4.606, 3.097, 8.15], [-4.63, 6.13, 8.152], [-1.538, 6.163, 8.221], [1.538, 6.145, 8.219], [-3.042, 3.32, 9.207], [-0.038, 2.825, 9.209], [0.034, 0.372, 9.224], [-3.112, 5.773, 9.226], [0.002, 6.152, 9.334], [-2.527, 1.65, 10.924], [-0.563, 4.497, 10.925], [-5.406, 2.943, 11.346], [-3.85, 6.286, 11.346], [-0.024, 2.247, 12.21], [-3.069, 3.902, 12.207], [-1.517, 6.837, 12.373], [1.499, 5.471, 12.377], [-1.546, 3.076, 14.402], [-4.624, 4.614, 14.428], [-3.851, 2.316, 14.435], [0.759, 3.836, 14.438], [-3.084, 7.693, 14.468], [-0.775, 0.781, 14.473], [-2.318, 5.37, 14.469], [-0.007, 6.155, 14.495], [-2.32, 1.549, 16.62], [-5.385, 3.076, 16.614], [-0.782, 4.605, 16.62], [-3.855, 6.148, 16.613], [1.531, 5.387, 17.514], [-1.548, 6.92, 17.555], [-0.007, 2.302, 17.532], [-3.088, 3.848, 17.566], [-0.786, 0.764, 19.066], [-3.858, 2.304, 19.102], [0.763, 3.848, 19.063], [-2.324, 5.388, 19.107], [-3.096, 7.701, 20.02], [-0.004, 6.147, 20.019], [-4.644, 4.617, 20.014], [-1.536, 3.074, 20.013]]}, "structure_relaxed_in_r2scan": {"lattice_angstrom": [[3.079, 6.157, 0.0], [-6.157, 3.079, 0.0], [1.53, -3.859, 37.781]], "species": ["Si", "Si", "Si", "Si", "Si", "Si", "Si", "Si", "Hf", "Hf", "Hf", "Hf", "Si", "Si", "Si", "Si", "Si", "Si", "Si", "Si", "Si", "C", "C", "C", "C", "C", "Si", "Si", "Si", "Si", "Si", "C", "C", "C", "C", "C", "Si", "Si", "Si", "Si", "Si", "C", "C", "C", "C", "C", "Si", "Si", "Si", "Si", "Si", "C", "C", "C", "C", "C", "Si", "Si", "Si", "Si", "Si", "C", "C", "C", "C", "C", "Si", "Si", "Si", "Si", "Si", "C", "C", "C", "C", "C", "Si", "Si", "Si", "Si", "Si", "C", "C", "C", "C", "C", "Si", "Si", "Si", "Si", "Si", "C", "C", "C", "C", "C", "Si", "Si", "Si", "Si", "Si", "C", "C", "C", "C", "C", "Si", "Si", "Si", "Si", "Si", "Si", "Si", "Si", "Si", "Hf", "Hf", "Hf", "Hf", "Si", "Si", "Si", "Si", "Si", "Si", "Si", "Si", "Hf", "Hf", "Hf", "Hf", "Si", "Si", "Si", "Si", "Si", "Si", "Si", "Si", "Hf", "Hf", "Hf", "Hf"], "cartesian_positions_angstrom": [[1.543, 4.628, -15.596], [-3.824, 5.388, -15.572], [0.752, 6.941, -15.57], [0.005, 1.546, -15.579], [-0.78, 3.859, -15.532], [-2.296, 8.47, -15.534], [-3.077, 3.087, -15.525], [-1.537, 6.164, -15.497], [0.862, 3.088, -13.48], [2.222, 6.165, -13.478], [-2.37, 4.64, -13.266], [-0.705, 7.686, -13.265], [-1.403, 2.329, -12.441], [-4.75, 3.844, -12.445], [-3.0, 7.154, -12.022], [-0.076, 5.171, -12.02], [1.54, 4.619, -10.394], [-1.885, 1.586, -10.326], [-4.274, 4.576, -10.326], [-1.302, 7.668, -10.307], [-1.773, 4.652, -10.308], [1.553, 6.167, -9.3], [1.526, 3.072, -9.299], [-4.593, 3.065, -9.23], [-1.564, 3.097, -9.23], [-1.539, 6.16, -9.2], [-0.008, 3.06, -8.196], [0.008, 0.022, -8.196], [-3.088, 6.187, -8.159], [0.01, 6.131, -8.159], [-3.078, 3.08, -8.116], [0.0, 1.54, -7.086], [0.011, 4.598, -7.084], [-3.089, 7.72, -7.083], [0.011, 7.68, -7.066], [-3.09, 4.637, -7.067], [-1.537, 4.619, -5.992], [-1.542, 7.697, -5.991], [-1.532, 1.535, -5.986], [-4.625, 4.624, -5.986], [1.539, 4.619, -5.986], [-4.618, 3.08, -4.901], [1.538, 3.081, -4.895], [1.54, 6.156, -4.895], [-1.539, 3.079, -4.901], [-1.539, 6.158, -4.901], [0.0, 6.157, -3.81], [-3.079, 3.079, -3.81], [-3.079, 6.157, -3.81], [0.0, 0.0, -3.81], [0.0, 3.079, -3.81], [-3.079, 1.539, -2.721], [-3.079, 4.618, -2.721], [-3.079, 7.696, -2.721], [0.0, 1.539, -2.721], [0.0, 4.618, -2.721], [1.539, 4.618, -1.633], [-1.539, 1.539, -1.633], [-1.539, 4.618, -1.633], [-1.539, 7.696, -1.633], [-4.618, 4.618, -1.633], [1.539, 6.157, -0.544], [-1.539, 3.079, -0.544], [-1.539, 6.157, -0.544], [-4.618, 3.079, -0.544], [1.539, 3.079, -0.544], [-3.079, 6.157, 0.544], [0.0, 0.0, 0.544], [0.0, 3.079, 0.544], [0.0, 6.157, 0.544], [-3.079, 3.079, 0.544], [-3.079, 7.696, 1.633], [0.0, 1.539, 1.633], [0.0, 4.618, 1.633], [-3.079, 1.539, 1.633], [-3.079, 4.618, 1.633], [-1.539, 4.618, 2.721], [-1.539, 7.696, 2.721], [-4.618, 4.618, 2.721], [1.539, 4.618, 2.721], [-1.539, 1.539, 2.721], [-1.539, 6.157, 3.81], [-4.618, 3.079, 3.81], [1.539, 3.079, 3.81], [1.539, 6.157, 3.81], [-1.539, 3.079, 3.81], [-0.0, 3.08, 4.901], [-0.0, 6.157, 4.898], [-3.079, 3.076, 4.901], [-3.075, 6.163, 4.896], [-0.004, -0.007, 4.896], [-0.018, 1.528, 5.977], [-3.063, 4.628, 5.977], [0.021, 4.627, 5.993], [-0.023, 7.686, 5.993], [-3.08, 7.696, 5.996], [-4.619, 4.617, 7.027], [-1.568, 1.529, 7.067], [-1.513, 4.626, 7.067], [-1.562, 7.703, 7.105], [1.559, 4.609, 7.106], [-1.541, 3.077, 8.109], [-4.606, 3.102, 8.142], [-4.634, 6.132, 8.142], [-1.55, 6.168, 8.206], [1.546, 6.143, 8.207], [-3.05, 3.311, 9.214], [-0.032, 2.846, 9.215], [0.04, 0.343, 9.241], [-3.123, 5.812, 9.24], [-0.004, 6.155, 9.298], [-2.547, 1.615, 10.916], [-0.543, 4.542, 10.921], [-5.369, 2.942, 11.361], [-3.872, 6.286, 11.36], [-0.025, 2.239, 12.162], [-3.062, 3.912, 12.168], [-1.547, 6.831, 12.38], [1.54, 5.477, 12.379], [-1.544, 3.076, 14.382], [-4.623, 4.615, 14.413], [-3.851, 2.316, 14.442], [0.764, 3.835, 14.441], [-3.083, 7.694, 14.47], [-0.767, 0.785, 14.477], [-2.323, 5.365, 14.477], [-0.004, 6.153, 14.487], [-2.316, 1.546, 16.658], [-5.382, 3.078, 16.631], [-0.779, 4.606, 16.654], [-3.86, 6.152, 16.638], [1.538, 5.385, 17.562], [-1.55, 6.923, 17.579], [-0.001, 2.3, 17.57], [-3.088, 3.85, 17.588], [-0.78, 0.764, 19.09], [-3.855, 2.303, 19.104], [0.769, 3.847, 19.086], [-2.32, 5.39, 19.107], [-3.09, 7.703, 20.04], [-0.003, 6.145, 20.037], [-4.636, 4.617, 20.023], [-1.534, 3.073, 20.02]]}}], "notes_on_the_results": {"notes": ["the chemical potentials given are in the middle of the range that the two crystals allow; the search could add or remove atoms at those, as if from a reservoir, and the interface energy includes what that gained; had the two crystals been their only source, with pure elements left over, the same cells would give about 2.5 J/m², or less if those elements reacted in turn"]}, "run_times": ["structure search with the learned potential PET-MAD, 2 runs (143 to 236 atoms): 771 to 974 s each on 16 vCPUs (AMD EPYC).", "r²SCAN relaxation in our DFT code, 2 runs (143 to 236 atoms): 51 to 185 s each on 16 vCPUs (AMD EPYC).", "r²SCAN single point in our DFT code (236 atoms): 1,724 s on 16 vCPUs (AMD EPYC).", "r²SCAN single point in our DFT code (143 atoms): 83 s on 16 vCPUs (AMD EPYC)."]}